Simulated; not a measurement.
{"material": "Mg(0001) on Zr-ended ZrB₂(0001) (aluminium diboride structure)", "family": "metal films on borides", "design": {"metal": "Mg(0001)", "substrate": "ZrB2(0001):Zr"}, "interface": "Mg(0001) on Zr-ended ZrB₂(0001) (aluminium diboride structure)", "metal_structure": "hcp", "model": "A clean film on a clean face, at 0 K. It is strained to a common cell with at least six of its atoms to a layer, and never to a smaller one or a multiple of that, even where the two lattices match, so it usually meets the face at many different sites. The work of adhesion is the work to part them, or twice the metal's surface energy if that is less. The contact angle follows from it by the Young–Dupré equation.", "method": "r²SCAN+rVV10 with PAW at 450 eV, in the DFT code. The learned potential PET-MAD searched for the face's reconstruction and the film's placing, and DFT relaxed the lowest that it found, with the ceramic's lower half held and the film's outer layers rigid. There is no dipole correction. Each material's crystal and surface energy, and an insulator's band edges, were calculated once beforehand, and aren't among this design's timed runs.", "check_against_measurements": {"summary": "The work of adhesion was compared with published wetting, mostly read at second hand (Samsonov 1973, Passerone 2006 and 2007, and others). Nearly all is of liquid drops, whose works were divided by 0.78, the median ratio of the liquids' measured tensions to the calculated surface energies. On 18 pairs, changes were 1.21 J/m² off, against 1.36 for predicting none. All 18 were calculated to wet fully, though 13 were measured at over 90°, perhaps on oxidised faces. Each value is then twice the metal's surface energy, whatever the substrate. With one disputed pair, Cu on TiB₂, the method is no better than predicting no change. The height is unchecked. Those pairs are all on TiB₂, ZrB₂ and HfB₂, so the other borides are unchecked, as are films of Sb, Bi and compounds.", "properties": {"work of adhesion": {"bar": "missed, with an error in a change of 1.21 J/m² where at most 0.45 was allowed, and 55% of signs right where 80% were needed", "least_change_taken_as_resolved": "1.3 J/m²"}}}, "work_of_adhesion_J_per_m2": 1.33, "work_to_part_J_per_m2": 2.48, "work_to_part_before_sides_relax_J_per_m2": 2.55, "work_to_part_by_PET_MAD_J_per_m2": 2.31, "given_back_as_sides_relax_J_per_m2": {"film": 0.06, "ceramic": 0.01}, "contact_angle_degrees": 0, "metal_surface_energy_J_per_m2": 0.66, "ceramic_surface_energy_mean_of_both_faces_J_per_m2": 4.35, "first_layer_above_highest_ceramic_atom_angstrom": 2.75, "first_layer_to_nearest_ceramic_atom": {"Mg–B": {"least_angstrom": 4.41, "mean_angstrom": 4.53, "film_atoms": 7, "film_atoms_near_the_least": 7, "near_means_within_angstrom": 0.35}, "Mg–Zr": {"least_angstrom": 2.98, "mean_angstrom": 3.06, "film_atoms": 7, "film_atoms_near_the_least": 7, "near_means_within_angstrom": 0.35}}, "in_the_top_angstrom_of_a_cell_of_the_bare_face": "1 Zr", "area_angstrom2": 60.7, "film_principal_strains": [-0.0063, -0.0063], "angle_as_laid_between_film_shortest_in_plane_bond_and_face_shortest_repeat_degrees": 21.8, "k_mesh": [4, 4, 1], "structure_relaxed_by_PET_MAD": {"cell_angstrom": [[-6.328, -5.48, 0.0], [1.582, -8.22, 0.0], [0.0, 0.0, 30.274]], "elements": ["B", "B", "B", "B", "B", "B", "B", "B", "B", "B", "B", "B", "B", "B", "Zr", "Zr", "Zr", "Zr", "Zr", "Zr", "Zr", "B", "B", "B", "B", "B", "B", "B", "B", "B", "B", "B", "B", "B", "B", "Zr", "Zr", "Zr", "Zr", "Zr", "Zr", "Zr", "B", "B", "B", "B", "B", "B", "B", "B", "B", "B", "B", "B", "B", "B", "Zr", "Zr", "Zr", "Zr", "Zr", "Zr", "Zr", "Mg", "Mg", "Mg", "Mg", "Mg", "Mg", "Mg", "Mg", "Mg", "Mg", "Mg", "Mg", "Mg", "Mg", "Mg", "Mg", "Mg", "Mg", "Mg", "Mg", "Mg", "Mg", "Mg", "Mg", "Mg", "Mg", "Mg", "Mg"], "positions_angstrom": [[-3.163, -9.134, 5.5], [-4.745, -6.394, 5.5], [-1.581, -6.393, 5.5], [-3.163, -3.653, 5.5], [0.001, -3.653, 5.5], [0.001, -9.134, 5.5], [-4.745, -11.874, 5.5], [-1.583, -10.046, 5.5], [-3.165, -7.306, 5.5], [-0.001, -7.306, 5.5], [-1.583, -4.566, 5.5], [-4.746, -10.046, 5.5], [-0.001, -1.826, 5.5], [-4.747, -4.566, 5.5], [-3.164, -10.96, 7.142], [-4.746, -8.22, 7.142], [-1.582, -8.22, 7.142], [-3.164, -5.48, 7.142], [0.0, -5.48, 7.142], [-1.582, -2.74, 7.142], [-4.746, -13.7, 7.142], [-3.164, -9.134, 8.954], [-4.746, -6.394, 8.954], [-1.582, -6.393, 8.954], [-3.164, -3.653, 8.954], [0.0, -3.653, 8.954], [0.0, -9.134, 8.954], [-4.746, -11.874, 8.954], [-1.582, -10.047, 8.954], [-3.164, -7.307, 8.954], [0.0, -7.307, 8.954], [-1.582, -4.567, 8.954], [-4.746, -10.047, 8.954], [0.0, -1.827, 8.954], [-4.746, -4.567, 8.954], [-3.164, -10.959, 10.735], [-4.747, -8.219, 10.733], [-1.582, -8.219, 10.731], [-3.165, -5.478, 10.735], [-0.0, -5.478, 10.732], [-1.582, -2.739, 10.733], [0.0, 0.002, 10.735], [-3.165, -9.131, 12.513], [-4.755, -6.392, 12.514], [-1.581, -6.392, 12.512], [-3.159, -3.66, 12.515], [-0.001, -3.652, 12.508], [-0.001, -9.133, 12.512], [-4.74, -11.864, 12.514], [-1.574, -10.046, 12.509], [-3.168, -7.311, 12.509], [-0.003, -7.298, 12.508], [-1.583, -4.568, 12.514], [-4.741, -10.044, 12.514], [-0.003, -1.821, 12.513], [-4.745, -4.564, 12.516], [-3.113, -10.944, 14.225], [-4.771, -8.218, 14.236], [-1.581, -8.219, 14.232], [-3.173, -5.527, 14.218], [0.015, -5.461, 14.238], [-1.57, -2.756, 14.24], [1.551, -8.18, 14.217], [-4.153, -14.42, 17.025], [-0.968, -9.844, 16.924], [-4.145, -11.208, 17.018], [-6.903, -12.318, 16.922], [-3.349, -8.002, 16.928], [-4.795, -17.377, 16.943], [-1.398, -12.784, 17.036], [-3.234, -12.805, 19.618], [-6.156, -13.959, 19.566], [-2.769, -9.698, 19.564], [-5.759, -10.849, 19.607], [-2.347, -6.533, 19.568], [-3.654, -15.973, 19.609], [-0.27, -11.586, 19.61], [-4.364, -14.238, 22.212], [-0.974, -9.933, 22.212], [-3.912, -11.107, 22.212], [-6.85, -12.281, 22.212], [-3.46, -7.975, 22.212], [-4.816, -17.37, 22.212], [-1.426, -13.064, 22.212], [-3.234, -12.803, 24.774], [-6.172, -13.978, 24.774], [-2.782, -9.672, 24.774], [-5.72, -10.846, 24.774], [-2.33, -6.54, 24.774], [-3.686, -15.935, 24.774], [-0.296, -11.629, 24.774]]}, "structure_relaxed_by_DFT": {"cell_angstrom": [[-6.328, -5.48, 0.0], [1.582, -8.22, 0.0], [0.0, 0.0, 30.274]], "elements": ["B", "B", "B", "B", "B", "B", "B", "B", "B", "B", "B", "B", "B", "B", "Zr", "Zr", "Zr", "Zr", "Zr", "Zr", "Zr", "B", "B", "B", "B", "B", "B", "B", "B", "B", "B", "B", "B", "B", "B", "Zr", "Zr", "Zr", "Zr", "Zr", "Zr", "Zr", "B", "B", "B", "B", "B", "B", "B", "B", "B", "B", "B", "B", "B", "B", "Zr", "Zr", "Zr", "Zr", "Zr", "Zr", "Zr", "Mg", "Mg", "Mg", "Mg", "Mg", "Mg", "Mg", "Mg", "Mg", "Mg", "Mg", "Mg", "Mg", "Mg", "Mg", "Mg", "Mg", "Mg", "Mg", "Mg", "Mg", "Mg", "Mg", "Mg", "Mg", "Mg", "Mg", "Mg"], "positions_angstrom": [[-3.163, -9.134, 5.5], [-4.745, -6.394, 5.5], [-1.581, -6.393, 5.5], [-3.163, -3.653, 5.5], [0.001, -3.653, 5.5], [0.001, -9.134, 5.5], [-4.745, -11.874, 5.5], [-1.583, -10.046, 5.5], [-3.165, -7.306, 5.5], [-0.001, -7.306, 5.5], [-1.583, -4.566, 5.5], [-4.746, -10.046, 5.5], [-0.001, -1.826, 5.5], [-4.747, -4.566, 5.5], [-3.164, -10.96, 7.142], [-4.746, -8.22, 7.142], [-1.582, -8.22, 7.142], [-3.164, -5.48, 7.142], [0.0, -5.48, 7.142], [-1.582, -2.74, 7.142], [-4.746, -13.7, 7.142], [-3.164, -9.134, 8.954], [-4.746, -6.394, 8.954], [-1.582, -6.393, 8.954], [-3.164, -3.653, 8.954], [0.0, -3.653, 8.954], [0.0, -9.134, 8.954], [-4.746, -11.874, 8.954], [-1.582, -10.047, 8.954], [-3.164, -7.307, 8.954], [0.0, -7.307, 8.954], [-1.582, -4.567, 8.954], [-4.746, -10.047, 8.954], [0.0, -1.827, 8.954], [-4.746, -4.567, 8.954], [-3.162, -10.96, 10.739], [-4.748, -8.221, 10.738], [-1.582, -8.221, 10.737], [-3.165, -5.482, 10.739], [0.0, -5.48, 10.737], [-1.582, -2.741, 10.738], [-0.001, 0.001, 10.739], [-3.166, -9.135, 12.508], [-4.754, -6.393, 12.506], [-1.583, -6.394, 12.508], [-3.162, -3.661, 12.508], [-0.002, -3.654, 12.502], [0.0, -9.134, 12.509], [-4.742, -11.868, 12.507], [-1.578, -10.049, 12.503], [-3.168, -7.311, 12.503], [-0.001, -7.303, 12.504], [-1.584, -4.573, 12.511], [-4.741, -10.046, 12.511], [-0.005, -1.823, 12.51], [-4.745, -4.567, 12.509], [-3.123, -10.951, 14.207], [-4.772, -8.219, 14.21], [-1.585, -8.222, 14.2], [-3.176, -5.523, 14.204], [0.013, -5.467, 14.209], [-1.578, -2.758, 14.211], [1.557, -8.187, 14.202], [-4.187, -14.407, 17.034], [-0.99, -9.867, 16.916], [-4.133, -11.189, 17.014], [-6.892, -12.319, 16.92], [-3.366, -7.985, 16.923], [-4.804, -17.373, 16.908], [-1.396, -12.818, 17.035], [-3.233, -12.804, 19.593], [-6.15, -13.962, 19.545], [-2.766, -9.698, 19.544], [-5.767, -10.851, 19.581], [-2.34, -6.531, 19.546], [-3.64, -15.984, 19.584], [-0.26, -11.576, 19.582], [-4.361, -14.236, 22.164], [-0.971, -9.931, 22.164], [-3.909, -11.105, 22.164], [-6.847, -12.279, 22.164], [-3.457, -7.974, 22.164], [-4.813, -17.368, 22.164], [-1.423, -13.062, 22.164], [-3.231, -12.801, 24.727], [-6.169, -13.976, 24.727], [-2.779, -9.67, 24.727], [-5.717, -10.844, 24.727], [-2.327, -6.538, 24.727], [-3.683, -15.933, 24.727], [-0.293, -11.627, 24.727]]}, "work_of_adhesion_is_capped": "The calculated work to part is larger than the metal's own work of cohesion, so the work of adhesion is the latter. The work to part is the interface's, and a margin of under about 0.1 J/m² doesn't settle which would break first.", "run_times": ["search of a film's placings with PET-MAD (91 atoms): 27 s on 16 vCPUs (AMD EPYC).", "r²SCAN+rVV10 relaxation of a slab, 5 runs (28 to 91 atoms): 47 to 268 s each on 16 vCPUs (Intel Xeon)."]}